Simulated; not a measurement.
{"formula": "TlFe2PdCl8", "space_group": "C2/m", "property": "effective masses", "method": {"name": "r²SCAN+U+rVV10 without spin–orbit coupling or phonons, as the bare bands' conductivity masses, averaged over each edge's carriers at 300 K", "program": "The DFT code and BoltzTraP2 26.3.1"}, "notes": ["The layers lie in the bc plane.", "A carrier's mass is the harmonic mean over directions.", "The distance to the next band is the least at one k-point, among the states within 0.1 eV of the edge.", "Spin–orbit coupling on its heavy atoms can change the masses markedly.", "The moments are held in their order, which a real crystal may have lost at 300 K. Another order, even of nearly the same energy, can halve or double a heavy mass.", "Values are capped at 50 mₑ. A heavier mass is only rough, and the interpolation's noise can make it far too light.", "These masses can depend strongly on the U, and with the same U two codes differed by a quarter in one of our tests. Real carriers in such a crystal may hop as small polarons, which are left out.", "The remaining notes are on the crystal's structure and ground state.", "r²SCAN+U+rVV10 can choose the wrong magnetic order, or give one to a crystal that really has none."], "caution": "Some of these results are doubtful; see the notes after them.", "structure": {"cell": {"a": 12.613, "b": 6.67, "c": 8.045, "beta": 111.33}, "sites": [["Tl", "2a", 0, 0, 0], ["Fe", "4i", 0.1933, 0, 0.6635], ["Pd", "2d", 0, 0.5, 0.5], ["Cl", "4i", 0.1867, 0, 0.3874], ["Cl", "4i", 0.3693, 0, 0.8512], ["Cl", "8j", 0.0969, 0.2548, 0.7253]], "relaxed_in": "r²SCAN+U+rVV10 (U = 2.5 eV on Fe)", "starting_structure": "a calculated one from the Alexandria database"}, "values": {"electron_mass_mₑ": 7.6, "electron_masses_by_direction_mₑ": {"along b": 3.0, "along a": 17, "normal to the ab plane": "over 50"}, "electron_mass_within_layers_mₑ": 5.8, "electron_density_of_states_mass_mₑ": 12, "effective_density_of_conduction_states_at_300_K_per_cm3": 1.1e+21, "distance_to_the_next_conduction_band_of_its_spin_eV": 0.0, "hole_mass_mₑ": 2.3, "hole_masses_by_direction_mₑ": {"along b": 0.94, "along a": 3.7, "normal to the ab plane": "over 50"}, "hole_mass_within_layers_mₑ": 1.8, "hole_density_of_states_mass_mₑ": 2.8, "effective_density_of_valence_states_at_300_K_per_cm3": 1.2e+20, "distance_to_the_next_valence_band_of_its_spin_eV": 0.4}, "ground_state": {"method": "r²SCAN+U+rVV10", "program": "dft", "energy_above_hull_meV_per_atom": 104, "magnetic_order": "antiferromagnetic"}, "notes_on_the_results": {"notes": ["Electrons: 2.98 mₑ along b, 17.4 along a and over 1200 normal to the ab plane, with a harmonic mean of 7.62. Within the layers the mass runs from 2.98 mₑ along b to 110 along c, with a harmonic mean of 5.81, or 5.63 with the heavier counted as 50. Their density-of-states mass, with all bands and valleys, is 12.3 mₑ. At the edge's own wavevector, the next band of its spin lies 0.07 eV higher. Among the states within 0.1 eV of the edge, that vertical distance falls to zero.", "Holes: 0.94 mₑ along b, 3.72 along a and over 100000 normal to the ab plane, with a harmonic mean of 2.26. Within the layers the mass runs from 0.94 mₑ along b to 28.1 along c, with a harmonic mean of 1.83. Their density-of-states mass, with all bands and valleys, is 2.82 mₑ. At the edge's own wavevector, the next band of its spin lies 0.51 eV lower. Among the states within 0.1 eV of the edge, that vertical distance falls to about 0.40 eV.", "The gap of these bands, 0.83 eV, is well under HSE06's, 1.56, but HSE06 can overstate the gaps of such compounds, so either may be the nearer.", "The magnetic cell is twice as large as the crystal's primitive cell. That folds the bands, so the next band can be the same one, brought from another wavevector.", "The remaining notes are on the crystal's structure and ground state.", "The crystal has moments on Pd, which has no U, and in our tests on such compounds the gap in r²SCAN+U+rVV10 was typically a third of HSE06's."], "on_the_method": {"known_error": "We have no test on magnets or on bands as narrow as its electrons', whose masses depend strongly on the functional and the U, and whose real carriers often hop as small polarons."}}, "run_times": {"this_property": ["r²SCAN+U+rVV10 single point with band energies, 6 runs (24 atoms, 72 k-points, spin-polarised): from 40 s (bands at 2 k-points) to 2.9 min (bands at 320 k-points) on 16 vCPUs (Intel Xeon), summing to 12 min.", "BoltzTraP2, band interpolation and Boltzmann transport (24 atoms, 22 bands, 485 irreducible k-points): 7 s on 4 vCPUs (AMD EPYC).", "Together these used 3.3 vCPU-hours."]}}